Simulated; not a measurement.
{"formula": "La3PuO8", "space_group": "Cmcm", "property": "Bader charges", "method": {"name": "r²SCAN+U (U = 1 eV on Pu), with Bader's analysis of the density", "program": "our DFT code", "known_error": "In our tests on over 100 crystals, our DFT code's and VASP's mean charges of an element differed by 0.01 e in the median, and by about 0.3 e at most, in perchlorates, where our DFT code's match a calculation with all the electrons."}, "notes": ["Sites are numbered by element in the order of the structure's list, and are given only where an element's atoms differ by 0.05 e or more.", "A Bader charge is not an oxidation state: in a salt it's usually smaller, and in an alloy it also counts how the atoms share the space.", "Our own script averages the atoms' charges, and gives any maximum of the density on a bond between two like atoms of a non-metal or metalloid to those atoms.", "The values leave out spin–orbit coupling.", "The remaining notes are on the crystal's structure and ground state.", "With spin–orbit coupling a gap in r²SCAN+U is usually too narrow, so it needn't be nearer the real one than the gap without.", "r²SCAN+U can choose the wrong magnetic order, or give one to a crystal that really has none."], "caution": "The crystal's structure or ground state is in some doubt; see the notes after the results.", "values": {"mean_charges_e": {"La": 2.19, "Pu": 2.73, "O": -1.16}, "charges_of_unlike_sites_e": {"O1": -1.09, "O2": -1.07, "O3": -1.35, "O4": -1.1, "O5": -1.12}, "mean_basin_volumes_Å3": {"La": 18.5, "Pu": 12.8, "O": 13.7}}, "structure": {"cell": {"a": 8.907, "b": 12.458, "c": 6.418}, "sites": [["La", "4c", 0, 0.1027, 0.25], ["La", "8g", 0.218, 0.3921, 0.25], ["Pu", "4c", 0, 0.6852, 0.25], ["O", "4c", 0, 0.5262, 0.25], ["O", "4c", 0, 0.8429, 0.25], ["O", "8e", 0.1612, 0, 0], ["O", "8f", 0, 0.3067, 0.0576], ["O", "8g", 0.2275, 0.6942, 0.25]], "relaxed_in": "r²SCAN+U (U = 1 eV on Pu)", "starting_structure": "a guess, made by putting other elements into another crystal's structure, and relaxing or resizing it with learned potentials"}, "ground_state": {"method": "r²SCAN+U", "program": "our DFT code", "energy_above_hull_meV_per_atom": 31, "magnetic_order": "antiferromagnetic"}, "notes_on_the_results": {"notes": ["The remaining notes are on the crystal's structure and ground state.", "The ground state's moments on plutonium are the spins alone, without the orbital moments that spin–orbit coupling brings. The real moments on plutonium, and their order, may be quite different, or they may vanish.", "The ground state's band edges weren't searched for again with spin–orbit coupling, so its gap with that may be too wide."]}, "run_times": {"this_property": ["Our DFT code, r²SCAN+U single point with Bader charges (48 atoms, 72 k-points, spin-polarised): 6.8 min on 16 vCPUs (Intel Xeon)."]}}